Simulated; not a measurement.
{"formula": "KInMo2O8", "space_group": "Pnma", "property": "Bader charges", "method": {"name": "r²SCAN, with Bader's analysis of the density", "program": "our DFT code", "known_error": "In our tests on over 100 crystals, our DFT code's and VASP's mean charges of an element differed by 0.01 e in the median, and by about 0.3 e at most, in perchlorates, where our DFT code's match a calculation with all the electrons."}, "notes": ["Sites are numbered by element in the order of the structure's list, and are given only where an element's atoms differ by 0.05 e or more.", "A Bader charge is not an oxidation state: in a salt it's usually smaller, and in an alloy it also counts how the atoms share the space.", "Our own script averages the atoms' charges, and gives any maximum of the density on a bond between two like atoms of a non-metal or metalloid to those atoms.", "The remaining notes are on the crystal's structure and ground state.", "In a wide-gap oxide of Ti, V, Nb, Ta, Mo or W, the gap in r²SCAN is typically 0 to 15% below the measured edge of absorption, by our tests."], "structure": {"cell": {"a": 14.821, "b": 5.878, "c": 8.781}, "sites": [["K", "4c", 0.1262, 0.25, 0.0503], ["In", "4c", 0.3937, 0.25, 0.1961], ["Mo", "4c", 0.2171, 0.25, 0.4977], ["Mo", "4c", 0.4609, 0.25, 0.7844], ["O", "4c", 0.14, 0.25, 0.3528], ["O", "4c", 0.3262, 0.25, 0.4095], ["O", "4c", 0.3516, 0.25, 0.7201], ["O", "4c", 0.4652, 0.25, 0.985], ["O", "8d", 0.0188, 0.0069, 0.7922], ["O", "8d", 0.198, 0.503, 0.6057]], "relaxed_in": "r²SCAN", "starting_structure": "a measured one from the Crystallography Open Database"}, "values": {"mean_charges_e": {"K": 0.9, "In": 2.11, "Mo": 2.74, "O": -1.06}, "charges_of_unlike_sites_e": {"O1": -0.94, "O2": -1.11, "O3": -0.95, "O4": -1.05, "O5": -1.12, "O6": -1.1}, "mean_basin_volumes_Å3": {"K": 20.7, "In": 11.4, "Mo": 10.9, "O": 16.9}}, "ground_state": {"method": "r²SCAN", "program": "our DFT code", "energy_above_hull_meV_per_atom": 0, "magnetic_order": "none"}, "run_times": {"this_property": ["Our DFT code, r²SCAN single point with Bader charges (48 atoms, 60 k-points): 34 s on 16 vCPUs (AMD EPYC)."]}}